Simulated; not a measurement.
{"material": "amorphous SiO₂/largely crystalline HfO₂ with an oxide layer of 50% Dy and 50% Zr, at 10.9×10¹⁴ cations/cm²", "family": "thinner and thicker dipole layers between amorphous silica and largely crystalline hafnia", "design": {"dopant": "Dy", "codopant": "Zr", "share": 50, "cations": 12}, "added_cations_1e14_per_cm2": {"Dy": 5.44, "Zr": 5.44}, "method": "Learned potentials made this structure. NEP89 quenched the two films, and PET-MAD relaxed them, and then, with every mass set to 25 u, melted the middle of the stack at 5000 K, held it at 3200 K for 4.5 ps, cooled it to 1400 K in 9 ps and then to 100 K, and relaxed it. r²SCAN in our DFT code at 500 eV (PAW, Γ point, dipole correction) then relaxed it for up to 12 steps, towards 0.12 eV/Å. Atoms tagged 0 stayed where the potentials put them, and those tagged 2 moved as one body. The undoped stacks' and crystalline oxides' values were calculated beforehand in our DFT code, with the same PAW files. A threshold shift is the vacuum step of a blank, which is the same stack with a layer of HfO₂, less this stack's. The learned potential is poor for open 4f shells, so it melted Y in place of Dy, and only the DFT relaxation tells the two apart. There Dy is trivalent, with its 4f electrons held in the core, so their levels are left out of the gap. The blank's layer has as many cations as this one. What HSE06 adds to the blank is taken from a blank with eight. No cell was tested for whether bonds still join the silica to the hafnia.", "check_against_measurements": "At this dose the method failed its check. With La, Al and Y, mean shifts from the blank were 0.37 V off, where predicting no shift gives 0.29, though the three came out in the measured order. From the stack with no layer, which wasn't the check's zero, they were 0.20 V off. The measured values were interpolated or scaled from other doses, and the other elements and quantities are unchecked at this one. Measured with Dy alone, in other stacks: about −0.25 V from a 1 nm cap, of which an unknown share reached the interface (Van Elshocht et al., Journal of Vacuum Science and Technology B 27, 209, 2009). No measured shift was compared for Zr.", "limits": "There is no silicon channel, gate metal or fixed charge, and the layer was put at the interface by hand. The potentials have no explicit long-range electrostatics. PET-MAD's energies favour large dipoles more than r²SCAN's do, so it probably exaggerates differences between layers. The slab's free faces can set its gap. The melt's height is fixed by an assumed volume for each oxide, which the added thickness mostly repeats.", "note": "This is one small glass. Its step scatters from glass to glass by 0.6 to 1.2 V, depending on the layer, so only the mean of many is a prediction. A state's shares are as our DFT code divides it among the atoms, and another division would give other shares.", "caution": "Some of these results are doubtful; see the notes after them.", "zero_of_the_shifts": "The blank only adds HfO₂ to HfO₂, which should shift nothing, yet its vacuum step lies 0.41 ± 0.05 V from that of the stack with no layer, for an unknown cause. So the zero of these shifts is unsure by about that much, and those from the blank were mostly more negative than the measured ones. This layer's mean shift is negative from the blank and positive from the stack with no layer, so the calculation doesn't show which way it moves a threshold.", "threshold_shift_of_all_cells_V": {"mean": -0.297, "standard_error": 0.068, "cells": 128, "mean_from_the_stack_with_no_layer": 0.113}, "r2SCAN": {"vacuum_step_hafnia_less_silica_eV": -1.667, "slab_gap_eV": 4.322, "highest_filled_state_shares": {"O": 0.95, "Si": 0.0, "Hf": 0.02, "Dy": 0.01, "Zr": 0.02}, "lowest_empty_state_shares": {"O": 0.38, "Si": 0.0, "Hf": 0.61, "Dy": 0.0, "Zr": 0.0}, "threshold_shift_V": -0.06, "largest_force_left_eV_per_angstrom": 0.104, "dopants": {"Dy": {"effective_coordination_number": 5.36, "oxygen_bond_angstrom": 2.244, "share_of_its_oxygens_on_Si": 0.26, "share_of_its_oxygens_on_Hf": 0.48}, "Zr": {"effective_coordination_number": 5.04, "oxygen_bond_angstrom": 2.071, "share_of_its_oxygens_on_Si": 0.38, "share_of_its_oxygens_on_Hf": 0.31}}, "Si_O_Si_bridges": 42, "oxygens_on_one_Si": 12, "O_O_bonds": 0}, "structure_from_the_learned_potentials": {"cell_angstrom": [10.5, 10.5, 30.0], "elements": "O O O Si O Si Si Si Si O O O Si O O Si O O Si O Si O O Si O Si O Si O Si O O O O O Si O O Si O Si O O O O O O Si O O O O O O O Si O Si Si Si Si O Si O O O O O Si O O O O Hf O Hf Hf O O O O O O O O O Hf Hf O O O Hf O Hf O O O O Hf O Hf O O O Hf O Hf Hf O O O O Hf Hf Hf O Hf Hf O Hf O O O Hf Hf Hf O O O Hf O Hf O O O O O O O O Hf O O O O O O O O O O Dy O Zr Zr Dy O Dy Zr O O O O Zr O O O Dy O O Dy O O O Dy Zr Zr", "tags": "101001111001011111000011000010001111110101010010000100011110101101010100221221221222211121211122222122112111212212211112111122121221112121111222111111111111111111111111111111111", "positions_angstrom": [[2.1, 5.143, 10.31], [8.64, 5.703, 7.289], [1.998, 9.721, 8.878], [5.654, 4.928, 6.479], [6.681, 10.021, 8.589], [5.391, 0.418, 8.447], [10.12, 2.918, 11.03], [2.092, 5.897, 11.758], [1.294, 4.648, 8.994], [6.353, 4.644, 7.926], [8.553, 8.902, 7.171], [9.253, 1.509, 11.024], [1.719, 0.686, 8.27], [7.598, 9.655, 11.431], [6.866, 5.225, 13.841], [9.096, 10.361, 11.097], [5.018, 1.032, 9.888], [10.007, 9.556, 12.169], [2.967, 1.622, 5.701], [2.766, 3.223, 5.39], [8.082, 9.222, 8.668], [2.188, 3.916, 7.759], [7.643, 7.869, 9.47], [2.213, 1.771, 11.123], [8.873, 7.211, 5.142], [7.969, 4.474, 8.136], [9.904, 9.843, 5.13], [2.728, 4.519, 6.344], [6.162, 3.081, 11.378], [0.227, 0.651, 5.671], [0.451, 7.987, 6.512], [4.494, 1.259, 5.208], [5.114, 4.119, 15.58], [9.267, 9.943, 9.518], [8.172, 4.52, 9.706], [3.281, 8.801, 8.59], [1.644, 1.564, 9.62], [5.947, 7.481, 11.527], [8.563, 2.838, 5.748], [9.494, 3.936, 12.165], [8.208, 5.837, 5.718], [4.364, 9.773, 7.886], [2.876, 1.287, 7.295], [0.839, 1.551, 17.574], [8.455, 3.114, 7.362], [5.592, 3.574, 5.614], [2.054, 4.847, 12.98], [9.53, 8.482, 5.958], [0.432, 0.506, 7.287], [6.58, 5.996, 5.671], [1.726, 0.815, 5.009], [0.877, 6.926, 12.057], [4.114, 5.325, 6.605], [0.811, 6.047, 8.298], [7.326, 1.817, 5.333], [7.388, 8.071, 11.05], [4.134, 8.967, 12.648], [3.747, 0.031, 12.911], [4.353, 7.87, 11.469], [1.43, 6.865, 7.046], [5.034, 2.001, 11.216], [1.761, 5.754, 5.895], [6.666, 4.627, 15.328], [0.135, 3.646, 9.634], [8.563, 4.352, 5.062], [3.565, 6.56, 11.876], [5.712, 1.647, 7.446], [3.939, 8.323, 9.991], [5.797, 2.002, 5.876], [8.414, 7.01, 11.761], [2.737, 7.598, 7.676], [9.898, 2.016, 5.367], [8.248, 3.084, 23.178], [9.722, 10.083, 24.562], [6.333, 1.439, 18.14], [9.724, 3.083, 24.562], [1.885, 8.333, 23.459], [6.908, 8.314, 21.339], [0.518, 4.831, 24.93], [2.998, 6.583, 23.175], [9.485, 6.552, 19.223], [5.719, 6.585, 22.981], [8.577, 1.334, 24.991], [3.326, 4.833, 24.989], [8.246, 6.586, 23.178], [4.345, 4.858, 21.144], [5.582, 3.298, 20.849], [2.924, 8.255, 19.557], [0.517, 8.334, 24.933], [6.415, 3.907, 19.106], [5.718, 10.083, 22.981], [5.534, 9.894, 20.902], [1.586, 6.59, 19.247], [0.298, 6.547, 20.85], [0.471, 3.082, 22.974], [5.766, 1.333, 24.938], [3.0, 3.083, 23.174], [8.577, 8.335, 24.991], [4.472, 3.082, 24.565], [3.968, 2.811, 19.651], [7.135, 1.334, 23.466], [3.324, 1.334, 24.988], [3.966, 10.44, 19.719], [1.594, 1.259, 21.17], [7.137, 4.834, 23.464], [1.31, 9.955, 19.14], [5.543, 6.563, 20.826], [0.176, 10.075, 20.922], [0.469, 10.082, 22.975], [6.934, 4.841, 21.347], [0.469, 6.584, 22.976], [8.578, 4.836, 24.99], [8.266, 8.19, 19.516], [7.133, 8.334, 23.468], [1.887, 4.831, 23.459], [8.944, 2.874, 19.217], [2.891, 4.847, 19.643], [2.417, 1.417, 19.096], [9.596, 8.262, 21.071], [4.469, 10.083, 24.565], [1.624, 8.351, 21.282], [1.433, 3.235, 19.418], [9.591, 4.766, 20.945], [8.238, 4.891, 19.395], [1.886, 1.334, 23.458], [9.722, 6.584, 24.562], [9.482, 1.287, 21.124], [5.766, 4.832, 24.935], [3.363, 4.581, 17.623], [4.47, 6.582, 24.565], [5.721, 3.082, 22.98], [7.919, 1.134, 19.333], [8.768, 0.91, 17.321], [6.662, 9.623, 19.204], [3.324, 8.333, 24.987], [4.355, 8.284, 21.08], [0.517, 1.334, 24.93], [6.559, 1.341, 21.06], [1.64, 4.94, 21.345], [9.217, 10.071, 19.418], [0.07, 2.976, 20.878], [2.997, 10.083, 23.175], [8.246, 10.084, 23.178], [5.765, 8.333, 24.94], [6.96, 6.603, 19.354], [9.283, 8.369, 17.498], [8.197, 8.04, 14.298], [4.982, 0.996, 12.524], [10.169, 5.916, 14.534], [2.066, 3.662, 15.168], [5.538, 8.986, 15.828], [7.42, 4.739, 11.684], [9.366, 4.684, 17.527], [10.376, 10.107, 17.499], [9.757, 7.704, 13.073], [10.328, 6.528, 16.917], [7.54, 3.38, 15.904], [5.087, 3.098, 17.554], [6.396, 7.423, 14.979], [4.09, 6.561, 19.375], [4.359, 6.76, 14.878], [3.266, 0.109, 14.447], [1.898, 6.672, 16.118], [0.394, 4.202, 13.86], [3.547, 1.381, 17.29], [10.293, 2.614, 15.092], [3.427, 8.765, 17.68], [3.102, 8.507, 15.57], [3.535, 2.682, 11.152], [0.983, 2.518, 11.893], [5.151, 10.179, 17.604], [2.508, 0.386, 11.904], [6.895, 5.985, 16.261], [1.075, 9.777, 15.96], [1.92, 1.483, 15.664], [9.278, 2.801, 16.792], [3.244, 5.201, 15.701]]}, "structure_after_r2SCAN": {"cell_angstrom": [10.5, 10.5, 30.0], "elements": "O O O Si O Si Si Si Si O O O Si O O Si O O Si O Si O O Si O Si O Si O Si O O O O O Si O O Si O Si O O O O O O Si O O O O O O O Si O Si Si Si Si O Si O O O O O Si O O O O Hf O Hf Hf O O O O O O O O O Hf Hf O O O Hf O Hf O O O O Hf O Hf O O O Hf O Hf Hf O O O O Hf Hf Hf O Hf Hf O Hf O O O Hf Hf Hf O O O Hf O Hf O O O O O O O O Hf O O O O O O O O O O Dy O Zr Zr Dy O Dy Zr O O O O Zr O O O Dy O O Dy O O O Dy Zr Zr", "tags": "101001111001011111000011000010001111110101010010000100011110101101010100221221221222211121211122222122112111212212211112111122121221112121111222111111111111111111111111111111111", "positions_angstrom": [[2.021, 5.018, 10.333], [8.64, 5.703, 7.289], [2.084, 9.742, 8.887], [5.654, 4.928, 6.479], [6.681, 10.021, 8.589], [5.378, 0.378, 8.371], [10.105, 2.902, 10.903], [2.202, 5.878, 11.702], [1.268, 4.627, 8.957], [6.353, 4.644, 7.926], [8.553, 8.902, 7.171], [9.348, 1.453, 10.98], [1.719, 0.686, 8.27], [7.685, 9.64, 11.428], [6.914, 5.189, 13.644], [9.186, 10.311, 11.078], [4.891, 0.96, 9.79], [10.105, 9.513, 12.133], [2.967, 1.622, 5.701], [2.766, 3.223, 5.39], [8.082, 9.222, 8.668], [2.188, 3.916, 7.759], [7.615, 7.87, 9.46], [2.243, 1.834, 11.102], [8.873, 7.211, 5.142], [7.969, 4.474, 8.136], [9.904, 9.843, 5.13], [2.728, 4.519, 6.344], [6.247, 2.942, 11.227], [0.227, 0.651, 5.671], [0.451, 7.987, 6.512], [4.494, 1.259, 5.208], [5.076, 3.922, 15.105], [9.307, 9.895, 9.494], [8.252, 4.52, 9.671], [3.345, 8.812, 8.516], [1.649, 1.563, 9.625], [6.015, 7.553, 11.61], [8.563, 2.838, 5.748], [9.445, 3.902, 12.019], [8.208, 5.837, 5.718], [4.391, 9.749, 7.72], [2.876, 1.287, 7.295], [0.764, 1.313, 17.152], [8.455, 3.114, 7.362], [5.592, 3.574, 5.614], [2.234, 4.93, 13.019], [9.53, 8.482, 5.958], [0.432, 0.506, 7.287], [6.58, 5.996, 5.671], [1.726, 0.815, 5.009], [1.05, 6.962, 12.001], [4.114, 5.325, 6.605], [0.811, 6.047, 8.298], [7.326, 1.817, 5.333], [7.465, 8.06, 11.054], [3.937, 8.878, 12.485], [3.776, -0.028, 12.806], [4.421, 7.834, 11.339], [1.43, 6.865, 7.046], [5.064, 1.918, 11.107], [1.761, 5.754, 5.895], [6.62, 4.478, 15.065], [0.105, 3.588, 9.498], [8.563, 4.352, 5.062], [3.714, 6.438, 11.57], [5.712, 1.647, 7.446], [4.133, 8.351, 9.856], [5.797, 2.002, 5.876], [8.503, 6.976, 11.687], [2.737, 7.598, 7.676], [9.898, 2.016, 5.367], [8.25, 2.888, 22.685], [9.724, 9.887, 24.069], [6.291, 1.268, 17.662], [9.726, 2.887, 24.07], [1.886, 8.137, 22.966], [6.893, 8.141, 20.854], [0.52, 4.635, 24.437], [3.0, 6.387, 22.682], [9.421, 6.344, 18.811], [5.721, 6.389, 22.488], [8.579, 1.138, 24.498], [3.327, 4.637, 24.496], [8.248, 6.39, 22.686], [4.327, 4.667, 20.647], [5.547, 3.105, 20.361], [2.891, 8.088, 19.09], [0.519, 8.138, 24.44], [6.356, 3.719, 18.629], [5.72, 9.887, 22.488], [5.51, 9.705, 20.414], [1.501, 6.407, 18.699], [0.272, 6.343, 20.376], [0.473, 2.886, 22.482], [5.768, 1.137, 24.445], [3.002, 2.887, 22.681], [8.579, 8.139, 24.498], [4.474, 2.886, 24.072], [3.92, 2.62, 19.191], [7.137, 1.138, 22.973], [3.326, 1.138, 24.495], [3.917, 10.255, 19.264], [1.582, 1.068, 20.695], [7.138, 4.638, 22.972], [1.266, 9.73, 18.669], [5.5, 6.371, 20.341], [0.139, 9.875, 20.44], [0.47, 9.886, 22.483], [6.92, 4.633, 20.86], [0.471, 6.388, 22.483], [8.58, 4.64, 24.497], [8.231, 7.998, 19.06], [7.135, 8.139, 22.975], [1.889, 4.635, 22.966], [8.886, 2.66, 18.738], [2.872, 4.649, 19.127], [2.371, 1.22, 18.642], [9.579, 8.071, 20.609], [4.47, 9.887, 24.073], [1.607, 8.136, 20.8], [1.388, 3.05, 18.924], [9.566, 4.551, 20.476], [8.188, 4.691, 18.936], [1.888, 1.138, 22.966], [9.724, 6.388, 24.069], [9.476, 1.092, 20.66], [5.768, 4.636, 24.442], [3.336, 4.417, 17.142], [4.471, 6.386, 24.072], [5.723, 2.886, 22.488], [7.86, 0.917, 18.838], [8.711, 0.675, 16.842], [6.608, 9.431, 18.704], [3.326, 8.137, 24.494], [4.34, 8.1, 20.6], [0.519, 1.138, 24.437], [6.535, 1.144, 20.577], [1.625, 4.761, 20.846], [9.171, 9.875, 18.955], [0.047, 2.781, 20.399], [2.998, 9.887, 22.682], [8.248, 9.888, 22.685], [5.767, 8.137, 24.447], [6.918, 6.411, 18.9], [9.289, 8.127, 17.097], [8.27, 7.939, 14.189], [5.046, 0.85, 12.364], [10.184, 5.785, 14.297], [2.012, 3.401, 14.862], [5.524, 8.783, 15.44], [7.403, 4.683, 11.57], [9.382, 4.49, 17.108], [10.311, 9.878, 17.021], [9.855, 7.638, 13.034], [10.467, 6.315, 16.672], [7.465, 3.208, 15.602], [5.013, 2.911, 17.082], [6.445, 7.233, 14.696], [4.027, 6.386, 18.915], [4.41, 6.586, 14.45], [3.446, 0.007, 14.368], [1.957, 6.496, 15.68], [0.429, 4.065, 13.636], [3.475, 1.222, 16.88], [10.216, 2.453, 14.7], [3.378, 8.606, 17.224], [3.13, 8.295, 15.126], [3.602, 2.682, 11.145], [1.013, 2.662, 11.804], [5.078, 10.04, 17.124], [2.456, 0.499, 11.992], [6.761, 5.788, 16.055], [0.974, 9.537, 15.443], [1.838, 1.264, 15.262], [9.237, 2.599, 16.413], [3.233, 5.033, 15.144]]}, "notes_on_the_results": {"known_limit": "Where our DFT code holds a lanthanide's 4f shell in the core, it uses pslibrary's PAW files with an added f projector. That projector was set by agreement with VASP, so a repeat in VASP isn't wholly independent. "}, "run_times": ["melt and quench of 2 cells with the learned potential PET-MAD, 64 runs (177 atoms): 2,281 to 5,021 s each on 4 vCPUs (AMD EPYC, Intel Xeon).", "r²SCAN relaxation in our DFT code, 128 runs (177 atoms): 111 to 1,542 s each on 16 vCPUs (AMD EPYC, Intel Xeon).", "HSE06 single point in our DFT code, 4 runs (177 atoms): 526 to 774 s each on 16 vCPUs (AMD EPYC)."]}